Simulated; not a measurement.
{"formula": "CuZn2GaSe4", "space_group": "I-42m", "property": "point defect", "of": {"defect": "Cu on Zn's site"}, "method": {"name": "DD-RSH-CAM supercell at one k-point, with the atoms held where r²SCAN left them after a search in PBEsol, and corrected for its size", "program": "VASP 6.6.1, with our DFT code for the band gap and the permittivities, and pydefect 0.10.1 for the correction", "known_error": "This sort of defect wasn't checked systematically, but donors' levels deeper than 0.1 eV were 0.4 eV from measured ones on average, and anion vacancies' 0.2 eV."}, "notes": ["Charges from +1 to −3 were calculated, in a supercell of 48 atoms whose images lie 10.5 Å apart. There, at one mean-value k-point, away from Γ, VASP relaxed 15 defect structures with PBEsol, and then, with r²SCAN, the best at each charge that the defect held. A relaxation stops, often at its first step in the second functional, once it is predicted to gain under 4 meV more in the first or 8 meV in the second, and that gain is counted. One that runs out of steps may have up to 50 meV left. The size correction (after Kumagai and Oba) uses a static permittivity of 10.3 to 10.5 by axis.", "Where Cu has a partly filled d or f shell, its levels are less sure, since its structures and spins come from semilocal functionals, and a hybrid too can misplace such a shell.", "Only the nearest neighbours are listed, so longer bonds may be left out.", "The remaining notes are on the crystal's structure and ground state.", "r²SCAN puts Cu's and Ag's filled d levels too high, so such a compound's gap is typically 0.6 to 1.1 eV too narrow, and can close."], "caution": "Some of these results are doubtful; see the notes after them.", "values": {"host_band_gap_eV": 2.43, "stable_charges": [0, -1], "transition_levels": [{"charges": "0/-1", "above_valence_band_eV": 1.15, "below_conduction_band_eV": 1.28}]}, "structure": {"cell": {"a": 5.641, "c": 11.197}, "sites": [["Cu", "2a", 0, 0, 0], ["Zn", "4d", 0, 0.5, 0.25], ["Ga", "2b", 0, 0, 0.5], ["Se", "8i", 0.2492, 0.2492, 0.1226]], "relaxed_in": "r²SCAN", "starting_structure": "a calculated one from the Materials Project"}, "ground_state": {"method": "r²SCAN", "program": "our DFT code", "energy_above_hull_meV_per_atom": 4, "magnetic_order": "none"}, "notes_on_the_results": {"notes": ["VASP then ran DD-RSH-CAM on three of the defect's structures and on the perfect cell, with the atoms held. Those are the states that were stable in r²SCAN or might become so, with any other spin that lay lowest in PBEsol but that neither of the two could hold, and the hybrid hasn't tested any other charge. The valence-band top is the perfect cell's highest level, moved by r²SCAN's step from its k-point to the true top, and the gap of 2.4 eV is DD-RSH-CAM's by our DFT code. DD-RSH-CAM's share of exact exchange falls from 100% at short range to 13% at long range, which is the inverse of the crystal's electronic permittivity, and is half way between at 0.4 Å. In our tests DD-RSH-CAM gives Cu₂O its measured gap, but makes those of CuCl, CuBr and CuI 0.5 to 0.8 eV too wide.", "As the Fermi level rises through the gap, the defect's charge goes from 0 to −1. (0/−1) lies 1.15 eV above the valence-band top and 1.28 eV below the conduction-band bottom. No positive state was found to be stable in the gap.", "Counting from the valence-band top, the study from r²SCAN's energies, in HSE06's gap of 1.8 eV, has (+1/−1) at 0.27 eV. That puts (+1/−1) 1.53 eV below HSE06's conduction-band bottom. Not all of that study's levels are settled.", "At a charge of −1, it has 4 Se at 2.39 Å, where Zn had 4 Se at 2.45 Å. At a charge of 0, with one unpaired electron and 90% of the atoms' spin on one Cu, it has 4 Se at 2.41 Å, where Zn had 4 Se at 2.45 Å.", "In DD-RSH-CAM some of the charge is in a band at a charge of +1, so that state is left out."]}, "run_times": {"this_property": ["Our DFT code, r²SCAN DFPT permittivity and Born charges with their ground state (8 atoms, 147 k-points, 8×8×8 k-mesh for the density and further k-points of its own for the field's response): 29 s on 16 vCPUs (AMD EPYC).", "Our DFT code, RPA@r²SCAN dielectric matrix at one q-point with its ground state (8 atoms, 4 k-points, 743 empty bands, 150 eV screening cutoff): 13 s on 16 vCPUs (AMD EPYC).", "Our DFT code, DD-RSH-CAM single point (8 atoms, 75 k-points): 38 s on 16 vCPUs (AMD EPYC).", "Our DFT code, r²SCAN single point (8 atoms, 75 k-points): 8 s on 4 vCPUs (Intel Xeon 6975P-C).", "Our DFT code, HSE06 single point (8 atoms, 75 k-points): 33 s on 16 vCPUs (AMD EPYC).", "Our DFT code, r²SCAN single point with band energies (8 atoms, 5×5×5 k-mesh, bands at 4 k-points): 11 s on 4 vCPUs (AMD EPYC).", "Our DFT code, r²SCAN DFPT Γ-point phonons, permittivity and Born charges with their ground state (8 atoms, 147 k-points, 8×8×8 k-mesh for the density and further k-points of its own for the field's response): 67 s on 16 vCPUs (AMD EPYC).", "pydefect, finite-size charge corrections, 18 runs: 2 to 4 s each on 4 vCPUs (AMD EPYC), summing to 40 s.", "Its runs, timed or not, include those on the perfect crystal, and the semilocal search for the defect's structures."]}}